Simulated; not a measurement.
{"film": "amorphous InGaZnO₄ (cooled at 270 K/ps)", "defect": "one added H", "method": "Plane-wave PAW DFT in VASP 6.6.1, with the potentials In_d, Ga_d_GW, Zn, O and H, at 450 eV, in a periodic amorphous cell of about 72 metal atoms, made self-consistent at the one k-point (¼, ¼, ¼). Each run begins with a rough one in PBEsol, which in a charged cell gives a BRMIX warning, as it starts from neutral atoms. Every run is a single point at a structure that r²SCAN relaxed in our DFT code, in a cell that a learned potential had quenched. A defect's structure is a minimum from a search about one site. It needn't be the lowest there, nor its charge the stable one. The cell has one defect for about 100 O, and a uniform background cancels any charge. Its O are matched to the perfect film's by the least movement, which also names any vacant site, and a distance from the defect is from the nearest of that site and its H. r²SCAN and LAK are meta-GGAs, and HSE06 is a screened hybrid. A quadrupole coupling, as NMR sees it, is C_Q = eQV_zz/h, where V_zz is the largest principal value in size of the electric field gradient at the nucleus, with the atoms at rest and no spin. η is that tensor's asymmetry, from 0 to 1, and near 1 the sign of C_Q means little. Q is 2.85783 for ²H, −25.58 for ¹⁷O, 772 for ¹¹⁵In, 107 for ⁷¹Ga and 122 for ⁶⁷Zn, in mb (Pyykkö, Mol. Phys. 116, 1328, 2018), the last good to 8%. The cores are frozen, so their polarisation is left out. The atoms described are any H, any hydroxyl's O, the nearest metal to any H on metal and, where electrons are trapped, the nearby metal or pair of metals whose spheres gain most s electrons in r²SCAN. Beside an H, those must also match the metals that hold the electrons in our DFT code. If that leaves no O or no metal, the most changed one is added, which is that within 4 Å whose 1s level the defect moves most, up or down. In, Ga and Zn count as bonded to O within 2.65, 2.35 and 2.5 Å, and to H within 2.45, 2.2 and 2.25, and H to O within 1.3.", "film's_making": "The film is modelled by 8 cubic, periodic and stoichiometric cells of 168 atoms, with no surface and no hydrogen of their own. A learned potential cooled each from a melt, at 270 K/ps from 1,900 to 700 K, at no pressure. r²SCAN relaxed the cells to zero pressure, though a cube keeps a shear stress of about 1 GPa, and aged them: it put a vacancy (neutral, and +2) or a proton at each O, or a hydride beside each metal atom, relaxed, undid that and relaxed again, and kept any form that was over 0.04 eV lower with no O–O or metal–metal bond. A wider search can still find lower ones. A sputtered or ALD film isn't made so, and its structure may differ.", "known_errors": "Against PySCF's r²SCAN with all electrons in 11 small molecules, the gradients at In, Ga and Zn were on average 10 to 12% too small with the usual potentials, and 2 to 4% with semicore ones, which free the next s and p shells. With either they were about 4% too small at O, and 3% too large at H. In four cells of amorphous InGaZnO₄, semicore potentials raised In's by 10%, Ga's by 9% and Zn's by 4%. No value here is corrected for that. In five defects' cells with the usual potentials, a cutoff of 600 eV or four k-points moved an element's in r²SCAN by under 1% on average. No larger cell was tried, and no second code has repeated a film.", "lab_check": "Against seven measured couplings of Zn, Ga and O in crystalline oxides and hydroxides, r²SCAN's median miss was 20%, which misses our bar of 15%, LAK's 20% and HSE06's 18%. r²SCAN's were 20 to 26% too small at three Ga, 43% at the one Zn, and up to 17% too large at three O. With semicore potentials, which we tried afterwards, its median miss was 18%. We found none at In or H, or in a film.", "series": "Quadrupole couplings: added H atoms in amorphous InGaZnO₄ (cooled at 270 K/ps)", "cell": {"name": "cell 1, site 118", "atoms_with_no_defect": "In24 Ga24 Zn24 O96", "side_Å": 13.06, "film's_density_g/cm³": 5.75}, "charge": "−1", "hydrogen_is": "a hydroxyl", "atoms_within_4_Å_of_the_defect_or_described_below,_by_their_numbers_in_this_cell,_xyz_in_Å": "H 168: 0.00 0.00 0.00; O 122: -0.48 0.34 0.77; O 87: 0.38 0.15 -2.04; Zn 61: 1.29 1.71 -1.20; O 135: 2.06 -1.48 0.17; In 20: -1.85 1.93 0.33; O 114: 2.03 1.71 0.56; Ga 45: 1.76 -1.25 2.01; In 8: 0.73 1.87 2.25; In 17: -1.65 -2.11 1.44; Ga 30: -1.32 0.32 -2.77; O 104: -0.30 3.05 -0.90; O 118: -0.85 -3.11 -0.35; O 110: 0.19 -2.15 2.44; O 162: -2.33 1.54 -1.73; Ga 37: 1.33 -1.27 -2.81; Zn 55: 1.15 -3.14 -0.38; O 80: 1.44 0.19 3.18; O 82: -1.28 2.36 2.35; O 160: -1.67 -1.43 -3.04; Ga 39: -1.96 -2.79 -1.78; In 13: -3.78 -0.95 0.03; O 115: -3.60 1.07 1.19; Ga 31: 3.71 -1.17 -0.74; O 109: 1.14 -3.03 -2.34", "about_this_form": ["In r²SCAN this form's highest filled level lies over the conduction edge or within 0.3 eV of it, so in a larger cell the band may take its electrons.", "Its H is bonded as at charge +1, and metals nearby trap the two further electrons. Except in Ga-rich films with no In, such forms nearly always lie over their site's form at +1 in HSE06, even with the Fermi level at the conduction edge."], "nuclei": [{"nucleus": "²H of atom 168", "is": "a hydroxyl's H", "neighbours_(and_how_many_O_each_metal_has)": "nearest O at 0.970 and 2.08 Å; its O has In at 2.14 Å (6 O), In at 2.45 Å (6 O)", "C_Q_MHz": {"r²SCAN": 0.281, "LAK": 0.281, "HSE06": 0.283}, "η": {"r²SCAN": 0.03, "LAK": 0.03, "HSE06": 0.03}}, {"nucleus": "¹⁷O of atom 122", "is": "a hydroxyl's O", "neighbours_(and_how_many_O_each_metal_has)": "In at 2.14 Å (6 O), In at 2.45 Å (6 O); H at 0.970 Å", "from_the_defect_Å": 0.97, "in_the_perfect_film": "In at 2.12 Å (5 O), In at 2.17 Å (5 O), In at 2.18 Å (6 O)", "moved_from_there_Å": 1.67, "in_the_perfect_film_in_r²SCAN": {"C_Q_MHz": 4.05, "η": 0.81}, "C_Q_MHz": {"r²SCAN": -6.13, "LAK": -6.44, "HSE06": -6.2}, "η": {"r²SCAN": 0.48, "LAK": 0.45, "HSE06": 0.52}}, {"nucleus": "¹¹⁵In of atom 13", "is": "a metal with a share of the trapped electrons", "neighbours": "O at 2.10, 2.17, 2.20 and 2.34 Å; nearest metal In at 2.80 Å", "from_the_defect_Å": 3.9, "in_the_perfect_film": "O at 2.05, 2.09, 2.10, 2.12 and 2.22 Å; nearest metal Zn at 2.92 Å", "moved_from_there_Å": 0.33, "s_electrons_gained_in_r²SCAN": 0.13, "in_the_perfect_film_in_r²SCAN": {"C_Q_MHz": -209, "η": 0.89}, "C_Q_MHz": {"r²SCAN": 319, "LAK": 321, "HSE06": 337}, "η": {"r²SCAN": 0.78, "LAK": 0.84, "HSE06": 0.82}}, {"nucleus": "¹¹⁵In of atom 17", "is": "a metal with a share of the trapped electrons", "neighbours": "O at 2.10, 2.19, 2.19 and 2.20 Å; nearest metal In at 2.80 Å", "from_the_defect_Å": 3.04, "in_the_perfect_film": "O at 2.10, 2.13, 2.14, 2.15 and 2.17 Å; nearest metal In at 3.19 Å", "moved_from_there_Å": 0.11, "s_electrons_gained_in_r²SCAN": 0.11, "in_the_perfect_film_in_r²SCAN": {"C_Q_MHz": -144, "η": 0.93}, "C_Q_MHz": {"r²SCAN": 257, "LAK": 261, "HSE06": 274}, "η": {"r²SCAN": 0.69, "LAK": 0.78, "HSE06": 0.73}}], "other_atoms_within_4_Å": {"columns": "the atom (and its neighbours), its distance from the defect in Å, C_Q in MHz in the perfect film in r²SCAN, the same here in r²SCAN, LAK and HSE06, and η here in r²SCAN", "rows": ["O 87 (Ga2Zn) 2.08 5.79 5.07 4.72 5.28 0.44", "Zn 61 (4 O) 2.46 -20.4 -20.1 -20.4 -20.8 0.77", "O 135 (Ga2Zn) 2.54 5.44 5.30 5.03 5.41 0.34", "In 20 (6 O) 2.69 193 98 97 103 0.48", "O 114 (In2Zn) 2.71 5.10 5.22 4.84 5.46 0.21", "Ga 45 (4 O) 2.95 22.6 18.4 18.4 19.0 0.42", "In 8 (6 O, was 5 O) 3.02 -215 243 243 253 0.94", "Ga 30 (4 O) 3.09 -17.7 -18.4 -18.3 -19.2 0.76", "O 104 (In2GaZn) 3.20 -2.09 -1.80 -1.73 -1.86 0.57", "O 118 (In2GaZn) 3.25 -2.66 -2.85 -2.80 -2.98 0.56", "O 110 (In2Ga) 3.26 3.78 4.08 3.74 4.22 0.45", "O 162 (In2GaZn) 3.29 -2.56 -2.55 -2.47 -2.58 0.32", "Ga 37 (4 O) 3.36 12.8 -11.7 -11.6 -12.2 0.93", "Zn 55 (4 O) 3.36 19.3 17.7 18.1 18.0 0.33", "O 80 (In2Ga) 3.50 -2.82 2.64 2.42 2.73 0.86", "O 82 (In3Zn) 3.57 3.66 3.19 2.98 3.36 0.74", "O 160 (InGa2) 3.75 4.63 4.69 4.46 4.84 0.74", "Ga 39 (4 O) 3.84 15.8 14.7 14.8 15.5 0.06", "O 115 (In2GaZn) 3.94 2.23 3.12 3.00 3.16 0.23", "Ga 31 (4 O) 3.95 15.3 16.5 16.3 17.0 0.36", "O 109 (InGaZn) 4.00 5.24 5.40 5.04 5.58 0.62"]}, "run_times": ["r²SCAN ground state, with core levels and field gradients, in VASP, 2 runs (168 to 169 atoms): 778 to 793 s each on 16 vCPUs (AMD EPYC).", "LAK ground state, with core levels and field gradients, in VASP (169 atoms): 774 s on 16 vCPUs (AMD EPYC).", "HSE06 ground state, with core levels and field gradients, in VASP (169 atoms): 2,908 s on 16 vCPUs (Intel Xeon)."]}